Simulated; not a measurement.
{"subject": "Diffusion of one Mo adatom on Mo(110) with Ti in a quarter of its top layer", "series": ["Adatoms on Mo(110) with Ti in a quarter of its top layer, in which the adatom changes", "Mo adatoms on Mo(110), with a solute in a quarter of its top layer, in which the solute changes"], "substrate": "The cell has Mo₆₀Ti₄ and one adatom, in 10.89 × 10.89 Å at 109°, and is 22.2 Å high. It was cut from the bcc crystal (a = 3.143 Å in r²SCAN+rVV10), with close-packed rows along x, and its lowest 32 atoms are held. The added element's arrangement is a chosen model, p(2×2), and wasn't compared with others, such as mixed, clustered or misfitted ones. The clean slab was relaxed in each semilocal method, also from one random shake, which found nothing lower by over 0.02 eV. No other reconstruction was tried, whatever the real face does.", "method": {"r²SCAN+rVV10": "Plane-wave PAW in the DFT code, with a cutoff of 450 eV (the middle of a smooth one), 3 × 3 k-points centred on Γ, Gaussian smearing of 0.15 eV extrapolated to zero, and a dipole correction. Spin is collinear, with a free moment. Each site and saddle is converged to 0.03 eV/Å on DFT's own forces, and each saddle's DFT curvature along its path is negative or nearly zero, unless a doubt says otherwise. Forces had an SCF tolerance of 1e-6 eV an atom, which is looser than the default. Each energy had the default, and the program's search for lower electronic states.", "PBEsol": "Converged in the same way at its own lattice constant (-0.4%), with a cutoff of 420 eV. Its points began at r²SCAN+rVV10's, and it had no search of its own for other sites or paths.", "RPBE": "Converged in the same way at its own lattice constant (+1.0%), with a cutoff of 420 eV. Its points began at r²SCAN+rVV10's, and it had no search of its own for other sites or paths.", "search": "The learned potential PET-MAD-S v1.6.0 and then PET-OMAD-S v1.0.0, corrected to this case's 18 r²SCAN+rVV10 points, proposed the structures. From 14 unlike places it found 2 sites and traced 5 paths between sites, and 2 exchanges with one surface atom, of which DFT followed the lowest if it came within about 0.6 eV of the hops. Every energy here is DFT's, but which sites a saddle joins, and the stability of each point in other directions, rest on that corrected potential. An exchange that DFT didn't follow can still end far below the adatom's lowest site.", "left_out": "The energies have no zero-point or thermal part, and no spin–orbit coupling. The cell is neutral, and the surface has no defects but those named."}, "known_errors": ["No measurement on a strained, capped, alloyed or partly covered metal was compared. Against 87 measured barriers on flat faces, mostly of metals, r²SCAN+rVV10's median error is 26% (0.08 eV), more often too high than too low, which misses our mark of 20%. Between cases that share an adatom or a substrate and differ by over 0.1 eV, it has the right order in 169 of 186 pairs, with a mean error of 47% of the mean difference. The measurements have errors too, and those of different laboratories sometimes differ severalfold. On the 67 that all three have, the median errors are 25% in r²SCAN+rVV10, 26% in PBEsol and 19% in RPBE.", "Against 26 measured adsorption energies of metal atoms, nearly all on metals, r²SCAN+rVV10's median error is 26% (0.53 eV; always guessing the measured median gives 15%), and it binds too strongly in 21. That misses our mark of 10%.", "A harder search from other starts, begun on another potential, was made for 24 random cases of this sort. It changed none of 31 barriers by over 0.03 eV, and 2 more had a value in only one of the searches. Rearranged structures are only met by chance, and it met one over 0.1 eV below the usual search's lowest in 1 of those cases. In one its lowest site was 1.6 eV (20%) higher.", "In 15 random cases on flat metals, two more layers with a finer k-mesh and more vacuum changed barriers by a mean of 0.01 eV (2% of their mean size) and at most 0.03 eV, and adsorption energies by a mean of 0.04 eV (1% or less of their mean size) and at most 0.14 eV. In 1 case the larger cell gave no barrier. In one more the two cells' lowest sites were unlike structures, 2.8 eV apart.", "In 11 random cases on flat metals, a wider cell changed barriers by a mean of 0.01 eV (3% of their mean size) and at most 0.07 eV, and adsorption energies by a mean of 0.04 eV (1% of their mean size) and at most 0.11 eV. In one more the two cells' lowest sites were unlike structures, 1.1 eV apart."], "meanings": "An adsorption energy is from the clean slab and the free atom, and is negative where the atom binds. A barrier for hopping is the highest saddle on the lowest route that was found from the adatom's lowest site to a copy of it, less that site's energy. A structure counts as rearranged, and not as a site, if an atom of the slab has left its place, or if the adatom lies over 2 Å below where it would touch the slab from above (by covalent radii).", "energies_eV": {"barrier for hopping, in the easiest direction": {"r²SCAN+rVV10": 1.142, "PBEsol": 1.136, "RPBE": 1.106}, "adsorption energy": {"r²SCAN+rVV10": -4.819, "PBEsol": -5.873, "RPBE": -4.684}}, "agreement_between_methods": ["The barrier for hopping spans 0.036 eV among these 3 methods, or 3% of their mean size.", "The adsorption energy spans 1.189 eV among these 3 methods, or 23% of their mean size.", "They agree on the sign of each energy that more than one of them gives."], "rates_per_second": {"about": "At 25, 100, 250 and 400 °C, for crossing one copy of that saddle from the site that its barrier counts from, by transition-state theory with no tunnelling or recrossing. Every method takes r²SCAN+rVV10's prefactors, which treat the adatom alone, on a held slab, as a quantum harmonic oscillator. The prefactors haven't been checked against measurements, and an error of 0.1 eV in a barrier changes a rate 49-fold at 25 °C and 5.6-fold at 400 °C.", "hopping, in the easiest direction": {"prefactor": "2.5e12, 2.5e12, 2.5e12, 2.5e12 (from vibrations of 2.3, 3.6 and 7.1 THz at the site, and 3.5 and 6.7 THz across the saddle)", "r²SCAN+rVV10": "1.2e-7, 9.4e-4, 2.5e1, 7.0e3", "PBEsol": "1.6e-7, 1.1e-3, 2.8e1, 7.8e3", "RPBE": "5.1e-7, 2.9e-3, 5.5e1, 1.3e4", "fastest_over_slowest": "4.1, 3.1, 2.2, 1.9"}}, "routes_in_r²SCAN+rVV10": {"barrier for hopping, in the easiest direction": "Routes of this height span the whole plane. On the corrected potential one of them has 3 moves, of 2.1, 0.6 and 2.9 Å, and advances by (-1.8, 5.1) Å."}, "sites_and_saddles_in_r²SCAN+rVV10": {"lowest site": {"place": "0.4 Å from a long bridge (the lattice's own site)", "nearest_neighbours_A": "2 Mo at 2.41, 1 Mo at 2.58", "height_over_the_clean_slab's_outermost_atom_A": 1.72, "most_displaced_atom_of_the_slab": "Ti, by 0.10 Å", "adatom's_Bader_charge_e": -0.22, "adatom's_Hirshfeld_moment_muB": 0.0, "change_in_the_work_function_eV": -0.34, "atoms_around_the_adatom_A": "Mo 0.00 0.00 0.00; Mo 1.22 1.06 -1.79; Mo -0.59 -1.50 -1.79; Mo -1.56 1.10 -1.73; Ti 2.10 -1.49 -1.62; Mo 0.32 -0.23 -3.94; Ti 0.27 3.63 -1.69; Ti -3.34 -1.46 -1.69"}, "saddle of the hop": {"energy_over_the_lowest_site_eV": 1.142, "place": "a short bridge", "nearest_neighbours_A": "1 Mo at 2.28, 1 Ti at 2.39", "height_over_the_clean_slab's_outermost_atom_A": 1.76, "most_displaced_atom_of_the_slab": "Ti, by 0.14 Å", "adatom's_Bader_charge_e": -0.25, "adatom's_Hirshfeld_moment_muB": 0.0, "change_in_the_work_function_eV": -0.27, "adatom's_rough_share_of_the_motion_along_the_path": 0.93, "atoms_around_the_adatom_A": "Mo 0.00 0.00 0.00; Mo 0.47 -1.26 -1.84; Ti -0.46 1.45 -1.84; Mo -2.20 -1.17 -1.76; Mo 2.19 1.30 -1.75; Mo 3.20 -1.26 -1.80; Mo -3.17 1.36 -1.79; Mo 1.36 0.10 -3.97"}, "other site 1": {"energy_over_the_lowest_site_eV": 0.516, "place": "0.3 Å from a long bridge (the lattice's own site)", "nearest_neighbours_A": "1 Mo at 2.37, 1 Ti at 2.49, 1 Mo at 2.55", "height_over_the_clean_slab's_outermost_atom_A": 1.72, "most_displaced_atom_of_the_slab": "Mo, by 0.12 Å", "adatom's_Bader_charge_e": -0.28, "adatom's_Hirshfeld_moment_muB": 0.0, "change_in_the_work_function_eV": -0.32, "atoms_around_the_adatom_A": "Mo 0.00 0.00 0.00; Mo -1.10 -1.06 -1.81; Ti 0.77 1.58 -1.77; Mo 1.64 -0.98 -1.68; Mo -1.91 1.51 -1.71; Mo -0.15 0.25 -3.98; Mo -0.11 -3.60 -1.78"}}, "clean_surface": {"work_function_eV": {"r²SCAN+rVV10": 4.68, "PBEsol": 4.63, "RPBE": 4.35}, "top_layer's_d_band_centre_from_the_Fermi_level_eV": {"r²SCAN+rVV10": {"Mo": -0.05, "Ti": 1.22}}}, "free_atom": {"moment_muB": {"r²SCAN+rVV10": 6.0, "PBEsol": 6.0, "RPBE": 6.0}}, "run_times": ["r²SCAN+rVV10 relaxation of a bulk metal in the DFT code (1 atoms): 9 s on 8 vCPUs (AMD EPYC).", "r²SCAN+rVV10 relaxation of a clean slab (64 atoms): 448 s on 16 vCPUs (AMD EPYC).", "search for sites and paths on the learned potential PET-MAD-S v1.6.0 (65 atoms): 280 s on 8 vCPUs (AMD EPYC).", "r²SCAN+rVV10 single points that steer the search in the DFT code, 5 runs (65 atoms): 207 to 353 s each on 16 vCPUs (AMD EPYC).", "search for sites and paths on the learned potential PET-OMAD-S v1.0.0, corrected to the DFT points so far, 3 runs (65 atoms): 183 to 240 s each on 8 vCPUs (AMD EPYC, Intel Xeon).", "r²SCAN+rVV10 points that settle a minimum, and its search for lower states, in the DFT code, 2 runs (65 atoms): 868 to 978 s each on 16 vCPUs (AMD EPYC, Intel Xeon).", "r²SCAN+rVV10 points that settle a saddle, and its search for lower states, in the DFT code (65 atoms): 1,128 s on 16 vCPUs (AMD EPYC).", "r²SCAN+rVV10 single point of a clean slab, with the search for lower states, in the DFT code (64 atoms): 565 s on 16 vCPUs (AMD EPYC).", "r²SCAN+rVV10 states of a free atom in the DFT code (1 atoms): 25 s on 8 vCPUs (AMD EPYC).", "r²SCAN+rVV10 single points for the adatom's vibrations in the DFT code, 2 runs (65 atoms): 267 to 306 s each on 16 vCPUs (AMD EPYC).", "PBEsol relaxation of a bulk metal in the DFT code (1 atoms): 7 s on 8 vCPUs (AMD EPYC).", "PBEsol relaxation of a clean slab, 2 runs (64 atoms): 37 to 326 s each on 16 vCPUs (AMD EPYC).", "PBEsol single point of a clean slab, with the search for lower states, in the DFT code (64 atoms): 354 s on 16 vCPUs (AMD EPYC).", "PBEsol states of a free atom in the DFT code (1 atoms): 10 s on 8 vCPUs (AMD EPYC).", "PBEsol points that settle a minimum, and its search for lower states, in the DFT code (65 atoms): 348 s on 16 vCPUs (AMD EPYC).", "PBEsol points that settle a saddle, and its search for lower states, in the DFT code (65 atoms): 456 s on 16 vCPUs (AMD EPYC).", "RPBE relaxation of a bulk metal in the DFT code (1 atoms): 7 s on 8 vCPUs (AMD EPYC).", "RPBE relaxation of a clean slab, 2 runs (64 atoms): 28 to 434 s each on 16 vCPUs (AMD EPYC).", "RPBE single point of a clean slab, with the search for lower states, in the DFT code (64 atoms): 359 s on 16 vCPUs (AMD EPYC).", "RPBE states of a free atom in the DFT code (1 atoms): 9 s on 8 vCPUs (AMD EPYC).", "RPBE points that settle a minimum, and its search for lower states, in the DFT code (65 atoms): 450 s on 16 vCPUs (AMD EPYC).", "RPBE points that settle a saddle, and its search for lower states, in the DFT code (65 atoms): 628 s on 16 vCPUs (AMD EPYC)."]}